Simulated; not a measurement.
{"formula": "Ba2SnTe3", "space_group": "C2/c", "property": "relaxed structure and formation energy", "method": {"name": "r²SCAN+rVV10", "program": "dft", "known_error": "On compounds with a large volume per atom in our tests, it missed measured formation enthalpies by 0.06 eV per atom and volumes by 1.7% on average. Its competing phases and elements may have used any of our builds. Put on one zero, their energies agreed within 0.13 meV per atom in nine of ten, but about one magnetic run in fifty ended in another state."}, "notes": ["A learned potential took the relaxation's first steps, and DFT finished it. No distortion of lower symmetry was looked for, except any that an order of spins or orbitals brings, so the crystal may be unstable against one.", "The values with spin–orbit coupling rest on a further run, with no atom moved. All the others leave it out.", "The hull is built from a list of measured and predicted phases of these elements, in the same method. Most of those were relaxed by a learned potential and then loosely by DFT, which in a few left the potential's cell as it was.", "A label such as Te1 counts that element's sites, in the structure's order.", "The formation energy is relative to bcc Ba, grey Sn and trigonal Te.", "Our list of phases has no other structure of this formula, so none was compared.", "The gap in r²SCAN+rVV10 is typically 20 to 30% too narrow, by our tests."], "structure": {"cell": {"a": 15.257, "b": 6.917, "c": 9.625, "beta": 108.39}, "sites": [["Ba", "8f", 0.1691, 0.0009, 0.0845], ["Sn", "4e", 0, 0.474, 0.25], ["Te", "4e", 0, 0.0443, 0.25], ["Te", "8f", 0.155, 0.4994, 0.5776]], "relaxed_in": "r²SCAN+rVV10", "before_relaxation": {"source": "a calculated one from the Alexandria database", "space_group": "C2/c", "cell": {"a": 15.414, "b": 7.001, "c": 9.723, "beta": 108.39}, "sites": [["Ba", "8f", 0.169, 0.0011, 0.0844], ["Sn", "4e", 0, 0.4702, 0.25], ["Te", "4e", 0, 0.0409, 0.25], ["Te", "8f", 0.1549, 0.4993, 0.5775]]}}, "values": {"formation_energy_eV_per_atom": -1.453, "energy_above_hull_meV_per_atom": 51, "cohesive_energy_eV_per_atom": 4.02, "band_gap_eV": 1.93, "gap_is_direct": false, "least_direct_gap_eV": 1.97, "density_g_per_cm3": 5.35, "volume_Å3_per_atom": 40.16, "magnetic_order": "none", "formation_energy_with_spin_orbit_eV_per_atom": -1.444, "band_gap_with_spin_orbit_eV": 1.86, "least_direct_gap_with_spin_orbit_eV": 1.89, "dimensions_of_bonding": 3, "is_polar": false, "nearest_neighbours_Å": {"Sn–Te": 2.97, "Ba–Te": 3.45}, "neighbours": {"Ba": "6 Te at 3.45 to 3.50 Å [BaTe₆ octahedron, angles 82 to 93°]", "Sn": "5 Te (1 at 2.97 and 4 at 3.30 Å) [SnTe₅ square pyramid; 1 more Te at 3.94 Å]", "Te1": "1 Sn at 2.97 Å and 4 Ba at 3.45 Å", "Te2": "2 Sn at 3.30 Å and 4 Ba (1 at 3.46, 1 at 3.47 and 2 at 3.50 Å)"}, "lowest_mixture_of_other_formulas": [{"formula": "BaTe", "space_group": "Fm-3m", "share_of_atoms": 0.667, "formation_energy_eV_per_atom": -2.114, "structure_is_from": "the Materials Project"}, {"formula": "SnTe", "space_group": "Fm-3m", "share_of_atoms": 0.333, "formation_energy_eV_per_atom": -0.283, "structure_is_from": "the Materials Project"}], "energy_above_that_mixture_meV_per_atom": 51}, "notes_on_the_results": {"notes": ["Through its 6 Te, Ba shares edges with 7 Ba and 3 Sn, and corners with 4 Ba (Ba–Te–Ba 170 to 173°) and 4 Sn. Through its 5 Te, Sn shares edges with 6 Ba and 2 Sn, and corners with 8 Ba.", "The relaxed crystal is itself among the listed phases, one from Alexandria.", "No moments survive from a start with parallel spins.", "The band gap is indirect, from the zone-boundary point k = (0.5, 0.5, −0.5) to the zone-boundary point k = (0.5, 0.5, 0). The least direct gap lies at the zone-boundary point k = (0.5, 0.5, 0). Here k is in the reciprocal axes of the conventional cell."]}, "run_times": {"relaxation_and_ground_state": ["The learned potential PET-MAD, first guess at the structure, which DFT may not use (12 atoms): 15 s on 4 vCPUs (AMD EPYC).", "r²SCAN+rVV10 single point, 2 runs (12 atoms): 14 s (30 k-points, spin-polarised) and 20 s (15 k-points) on 4 vCPUs.", "r²SCAN+rVV10 relaxation (12 atoms, 30 k-points, 6 steps): 23 s on 4 vCPUs (AMD EPYC 9R45).", "r²SCAN+rVV10 relaxation (12 atoms, 100 k-points, 2 steps): 12 s on 16 vCPUs (AMD EPYC).", "r²SCAN+rVV10 single point with band energies, 2 runs (12 atoms, 30 k-points, bands at 66 k-points): 25 to 49 s each on 4 vCPUs.", "r²SCAN+rVV10 single point with band energies (12 atoms, 30 k-points, bands at 34 k-points): 17 s on 16 vCPUs (Intel Xeon).", "r²SCAN+rVV10+SOC single point with band energies (12 atoms, 15 k-points, bands at 9 k-points): 22 s on 4 vCPUs (AMD EPYC 9R45).", "Together these used 19 vCPU-minutes."]}}